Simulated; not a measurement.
{"film": "amorphous ZrSiO₄", "guest": "Ba", "method": "Plane-wave PAW DFT in our DFT code, at Γ, in fixed periodic cells with one added atom of the guest. Many starts were proposed by a learned potential, and r²SCAN found every structure here, with a cutoff of 330 eV, coarse grids and a held total spin. Energies are single points at those structures, with a free spin and the program's search for lower electronic states, in r²SCAN, r²SCAN+rVV10 and PBEsol at 570 eV, and in HSE06 and DD-PBE0 at 510 eV. (The cutoffs are smooth, and the program's warnings quote their upper ends, 10% higher.) Another method may prefer another site, spin or path than r²SCAN's. DD-PBE0 is PBE0 with 1/ε∞ of exact exchange, here 0.3. A full shell with a wide gap was tested for a magnetic state only in r²SCAN. There is no spin–orbit coupling, and no thermal or zero-point term. A cell's highest filled and lowest empty Kohn–Sham levels are given where they lie at the guest, shifted for its images, which can put them outside the gap.", "cells": "The film is modelled by 6 periodic cells, with no surface, which were chosen from 8 for a low energy, a wide gap and few dangling bonds. First the learned potential PET-MAD-S 1.6 quenched them from the melt at a median rate of about 70 K/ps, with springs to keep hot anions from pairing. r²SCAN, in an earlier build of our DFT code, then aged each by keeping whichever of over 100 local disturbances lowered it, and r²SCAN+rVV10 relaxed it to zero stress. This record uses 2 of them.", "check_against_measurements": "We found no measured energy of solution or charge level to check these against. Ten ions' bonds in silica, two silicate glasses and As₂Se₃ were a mean of 3.7% from those in X-ray absorption, and mostly too long, which missed our mark of 3%. The measured ions have compensating charges nearby, which these lack, and six are in a glass of another composition.", "known_errors": "Cells scatter by a median 0.14 eV, and in 10 trials another seed's first search moved the stablest energy by a mean of 0.15 eV (each about 6% of a typical one), and at worst by 0.65 eV. In cells four times as large, 9 energies at charge +1 moved by a mean of 0.02 eV (about 1%), 16 at +2 by 0.10 eV (2%), and 10 at higher charges by 0.25 eV (5%), and at worst by 0.53 eV. About a tenth of charged sites have a potential that is centred away from the guest, and can be further off. VASP's r²SCAN, at the same structures, differed from 21 energies of solution by a mean of 0.04 eV (1.5%). A search twice as hard found a site over 0.1 eV lower for 16 of 81 charges, and ended that much higher for 3. Real films have rarer and deeper sites, and other defects, than a few small cells do, and their density may differ.", "film_alone": {"atoms_in_a_cell": {"O": 72, "Si": 18, "Zr": 18}, "density_g_per_cm3": 3.84, "r²SCAN_permittivity_at_Γ_as_a_median_of_three_cells": {"static": 10.43, "optical": 3.29}, "gap_at_Γ_eV": {"r²SCAN": 4.34, "r²SCAN+rVV10": 4.32, "PBEsol": 3.81, "HSE06": 5.51, "DD-PBE0": 6.78}}, "definitions": "An energy of solution is that of moving one atom from its own crystal (bcc Ba, relaxed in each semilocal method on a dense mesh), or from the vacuum, to the lowest site found in a cell. Any electrons go to or from the middle of that method's gap. A real contact sets another Fermi level, and each eV higher adds the charge × 1 eV, so a negative energy needn't mean that the metal dissolves. A charge is the whole cell's, and needn't be the guest's oxidation state. Its images are corrected by Kumagai and Oba's scheme. Charges from 0 to +2 were tried. A learned potential relaxed over 100 starts in a cell, in its voids and its bonds, and at each charge r²SCAN relaxed the lowest few and some others. In cell 1 r²SCAN also started from low sites found there for Bi and Cd. In cell 2 r²SCAN also started from low sites found there for Sr, Cd and Bi. The guest replaces no atom, so a slow reaction with the film could end lower. A charge has values only if r²SCAN leaves no loose electron, hole or spin in the film in at least half of the cells, though the film's own bonds may take up or give a pair of electrons. A level under 0 or over the gap lies in a band. Two of the film's atoms count as bonded up to 0.33 Å over their covalent radii's sum, unless both are Si, Ge, B or P and they share two or more N, O or C neighbours. A bond is listed as broken or made only if their distance also changes by over 0.5 Å, and a metal's contacts with metals, Si or Ge aren't listed.", "stablest_charge_at_mid-gap": {"r²SCAN": "+2", "r²SCAN+rVV10": "+2", "PBEsol": "+2", "HSE06": "+2", "DD-PBE0": "+2"}, "its_mean_energy_of_solution_eV": {"from_its_crystal": {"r²SCAN": -5.43, "r²SCAN+rVV10": -5.75, "PBEsol": -5.02}, "from_the_free_atom": {"r²SCAN": -7.45, "r²SCAN+rVV10": -7.94, "PBEsol": -7.14, "HSE06": -7.22, "DD-PBE0": -7.43}}, "references'_moments_μB": {"an_atom_of_its_crystal": {"r²SCAN": 0.0, "r²SCAN+rVV10": 0.1, "PBEsol": 0.0}}, "mean_charge_levels_over_the_valence_edge_eV": {"r²SCAN": {"+2/0": 3.43}, "r²SCAN+rVV10": {"+2/0": 3.4}, "PBEsol": {"+2/0": 3.0}, "HSE06": {"+2/0": 4.26}, "DD-PBE0": {"+2/0": 4.99}}, "methods_agree_on": {"the_stablest_charge": true, "the_sign_from_its_crystal": true, "the_sign_from_the_free_atom": true}, "by_charge": {"0": {"mean_from_its_crystal_eV": {"r²SCAN": -2.91, "r²SCAN+rVV10": -3.27, "PBEsol": -2.82}, "mean_from_the_free_atom_eV": {"r²SCAN": -4.93, "r²SCAN+rVV10": -5.47, "PBEsol": -4.94, "HSE06": -4.2, "DD-PBE0": -4.23}, "r²SCAN_lowest_sites": {"cell 1": {"from_its_crystal_eV": -3.52, "film's_bonds_changed": {"broken": {"Zr–O": 2, "Si–O": 1}, "made": {"Zr–O": 2}}, "neighbours_Å": "O 2.68, O 2.70, O 2.70, O 2.74, O 2.79, O 2.97, O 3.17, O 3.29, O 3.34, O 3.37", "guest's_Bader_charge_e": 1.69, "cell's_moment_μB": 0, "atoms_within_3.6_Å_of_the_guest_xyz": "O 1.15 -1.28 2.05; O -0.05 -0.88 -2.55; O 0.21 -2.59 -0.73; O -2.29 0.68 1.35; O 1.91 2.00 0.38; O 1.09 1.38 -2.39; O 3.11 -0.57 0.06; O -0.57 0.37 3.22; Si 1.26 -0.11 -3.07; O -0.24 3.12 1.16; O -1.98 2.20 -1.61; O -3.38 -0.68 -0.68; Si 0.21 -1.08 3.35; Si 1.10 3.39 0.27"}, "cell 2": {"from_its_crystal_eV": -2.31, "film's_bonds_changed": {"broken": {"Zr–O": 5}, "made": {"Zr–O": 4}}, "neighbours_Å": "O 2.58, O 2.63, O 2.68, O 2.69, O 2.75, O 2.81, O 3.17, O 3.25", "guest's_Bader_charge_e": 1.67, "cell's_moment_μB": 0, "atoms_within_3.6_Å_of_the_guest_xyz": "O -2.22 -1.28 -0.33; O 1.22 -1.56 -1.74; O 1.90 0.10 1.89; O -0.31 1.94 1.83; O -1.74 1.25 -1.73; O -0.07 -1.53 2.36; O -0.04 3.14 -0.46; O 1.09 0.72 -2.98; Si 2.14 -0.44 -2.49; Si 0.10 3.32 1.12; Zr 0.50 0.14 3.48; O 3.25 0.05 -1.48"}}}, "+2": {"mean_from_its_crystal_eV": {"r²SCAN": -5.43, "r²SCAN+rVV10": -5.75, "PBEsol": -5.02}, "mean_from_the_free_atom_eV": {"r²SCAN": -7.45, "r²SCAN+rVV10": -7.94, "PBEsol": -7.14, "HSE06": -7.22, "DD-PBE0": -7.43}, "r²SCAN_lowest_sites": {"cell 1": {"from_its_crystal_eV": -5.43, "charge_correction_in_that_eV": 0.75, "film's_bonds_changed": {"broken": {"Zr–O": 3}, "made": {"Zr–O": 3}}, "neighbours_Å": "O 2.54, O 2.58, O 2.80, O 2.88, O 2.92, O 3.03, O 3.10, O 3.22, O 3.34, O 3.35", "guest's_Bader_charge_e": 1.68, "cell's_moment_μB": 0, "atoms_within_3.6_Å_of_the_guest_xyz": "O 0.67 -2.06 -1.33; O -1.87 1.48 0.99; O 2.14 0.43 -1.74; O 1.90 -0.46 2.11; O -2.64 0.11 -1.25; O -0.06 1.15 2.80; O 0.03 -0.19 -3.09; O -1.92 -2.49 0.68; Si 0.70 -0.28 3.20; O -0.40 -1.46 2.98; O 2.04 2.63 -0.37; Si -1.50 1.83 2.51; Si 1.34 0.70 -3.16; Si 3.07 1.53 -0.98"}, "cell 2": {"from_its_crystal_eV": -5.43, "charge_correction_in_that_eV": 0.86, "film's_bonds_changed": "none", "neighbours_Å": "O 2.59, O 2.70, O 2.75, O 2.89, O 2.93, O 3.08, O 3.35", "guest's_Bader_charge_e": 1.7, "cell's_moment_μB": 0, "atoms_within_3.6_Å_of_the_guest_xyz": "O -0.66 2.23 1.14; O -1.40 0.38 -2.28; O 0.92 1.49 -2.11; O 2.11 1.91 0.53; O -2.48 0.14 1.56; O 1.77 -2.50 0.33; O 1.19 -1.45 2.78; Si -0.38 1.42 -3.03; O -0.32 0.87 3.33; Si 1.14 -2.76 1.82"}}}}, "charges_with_no_value": {"+1": "In r²SCAN much of the spin lies in the film, away from the guest, in most or all of the cells."}, "doubts": ["Some of these results are doubtful; see the notes after them."], "notes_on_the_results": {"doubts": ["At charge 0 in cell 1, in PBEsol, an electron lies in the film, away from the guest.", "At charge 0 in cell 2, in r²SCAN, r²SCAN+rVV10, PBEsol, HSE06 and DD-PBE0, an electron lies in the film, away from the guest."]}, "run_times": ["the guest's starting places, by geometry alone, 2 runs: 7 to 8 s each on 4 vCPUs (AMD EPYC 9755).", "relaxations with a learned potential, and not DFT, 12 runs (109 atoms): 8 to 19 s each on one shared H100.", "relaxations at each charge, in r²SCAN at the searches' cutoff, in our DFT code, 2 runs (109 atoms): 49 to 79 s each on one H100.", "relaxations at each charge, in r²SCAN at the searches' cutoff, in our DFT code, 5 runs (109 atoms): 48 to 236 s each on 4 vCPUs (AMD EPYC 9755).", "single points in r²SCAN, then r²SCAN+rVV10, then PBEsol, with the search for lower states, in our DFT code, 6 runs (108 to 109 atoms): 109 to 443 s each on 8 vCPUs (AMD EPYC, AMD EPYC 9755).", "single points in HSE06, then DD-PBE0, with the search for lower states, in our DFT code, 2 runs (108 atoms): 16 to 18 s each on one H200.", "relaxations of the film with the guest taken out, in r²SCAN at the searches' cutoff, in our DFT code, 3 runs (108 atoms): 139 to 382 s each on 4 vCPUs (AMD EPYC 9755).", "single points in r²SCAN, with the search for lower states, in our DFT code, 2 runs (108 atoms): 66 to 68 s each on 8 vCPUs (AMD EPYC 9755).", "single points in HSE06, then DD-PBE0, with the search for lower states, in our DFT code, 4 runs (109 atoms): 18 to 42 s each on one H100.", "the free atom in r²SCAN, in our DFT code (1 atoms): 441 s on 8 vCPUs (AMD EPYC).", "the free atom in r²SCAN+rVV10, in our DFT code (1 atoms): 303 s on 8 vCPUs (AMD EPYC).", "the free atom in PBEsol, in our DFT code (1 atoms): 15 s on 8 vCPUs (AMD EPYC).", "the free atom in HSE06, in our DFT code (1 atoms): 33 s on 8 vCPUs (AMD EPYC).", "the free atom in DD-PBE0, in our DFT code (1 atoms): 64 s on 8 vCPUs (AMD EPYC).", "the guest's own crystal, relaxed in r²SCAN, in our DFT code (1 atoms): 53 s on 8 vCPUs (AMD EPYC).", "the guest's own crystal, relaxed in r²SCAN+rVV10, in our DFT code (1 atoms): 241 s on 8 vCPUs (AMD EPYC).", "the guest's own crystal, relaxed in PBEsol, in our DFT code (1 atoms): 17 s on 8 vCPUs (AMD EPYC)."]}